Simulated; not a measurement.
{"formula": "SrPdCuAl5", "space_group": "Imm2", "property": "orbital make-up of the electronic states", "method": {"name": "r²SCAN, with Löwdin's projections of the states", "program": "our DFT code", "known_error": "In our tests on 61 crystals, our DFT code and VASP agreed within 0.05 eV on a centre and 1 point on a share nine times in ten, but another choice of orbitals often changes a share by 10 to 60% of itself, and typically moves a centre by 0.1 eV, or by 0.3 for an early metal's d and 0.7 for a metal's p."}, "notes": ["Our DFT code projects the states on free atoms' orbitals, made orthogonal by Löwdin's method, and our own script averages over energy, so counts and shares are approximate.", "A shell's centre is the mean energy of the middle 80% of its filled states, over all its element's atoms, and its marks are the means around their 10% and 90% points. Its count includes its share of the bonds, so a formally empty shell has one too.", "Energies are from the Fermi level, and states are counted down to −12 eV, or −17 for Al 3p. A shell may have gaps between its marks, so its centre is a mean and needn't be a level. Weight in a distant band can pull a mark far out, and the centre too.", "Densities of states are of both spins, and are converged to about 5%, except beside narrow peaks and in dips. Those at the Fermi level are averaged over about 0.1 eV, so beside a steep edge they take in its tail.", "The rest of the states lies in shells that aren't named, such as most elements' outer s, or in no orbital, as between the atoms. Most metals' empty p shells aren't projected on, so their neighbours' counts and shares take in part of that weight.", "The empty d shell of Sr is projected on for the shares, and not for the counts.", "The d shell of Sr is wide enough to take in part of the neighbours' states, so its weight at the Fermi level can be too high."], "values": {"filled_shells": {"Pd 4d": {"electrons_per_atom": 9.4, "centre_eV": -4.38, "lower_mark_eV": -5.6, "upper_mark_eV": -2.7}, "Cu 3d": {"electrons_per_atom": 9.7, "centre_eV": -4.04, "lower_mark_eV": -4.8, "upper_mark_eV": -3.1}, "Al 3p": {"electrons_per_atom": 2.3, "centre_eV": -3.39, "lower_mark_eV": -7.5, "upper_mark_eV": -0.7}}, "states_at_the_fermi_level_per_eV_per_atom": 0.25, "mean_states_per_eV_per_atom_in_ranges_from_the_fermi_level": {"−1.5 to 0 eV": 0.37, "−0.3 to 0 eV": 0.25, "0 to 0.3 eV": 0.26, "0 to 1.5 eV": 0.25}, "shares_at_the_fermi_level_percent": {"Al 3p": 59, "Sr 4d": 14, "Pd 4d": 7, "Cu 3d": 3, "the rest": 18}, "states_at_the_fermi_level_per_eV_per_atom_of_its_element": {"Sr 4d": 0.28, "Pd 4d": 0.13, "Cu 3d": 0.064, "Al 3p": 0.24}}, "structure": {"cell": {"a": 4.067, "b": 7.318, "c": 9.878}, "sites": [["Sr", "2a", 0, 0, 0], ["Pd", "2b", 0, 0.5, 0.2353], ["Cu", "2b", 0, 0.5, 0.7535], ["Al", "2b", 0, 0.5, 0.9919], ["Al", "4d", 0, 0.1846, 0.3417], ["Al", "4d", 0, 0.1886, 0.6521]], "relaxed_in": "r²SCAN", "starting_structure": "a calculated one from the Open Quantum Materials Database"}, "ground_state": {"method": "r²SCAN", "program": "our DFT code", "energy_above_hull_meV_per_atom": 0, "magnetic_order": "none"}, "notes_on_the_results": {"notes": ["Within 1.5 eV of the Fermi level the density of states, per eV and atom and averaged over about 0.1 eV, is highest (0.52) at −1.45 eV. Within 1.5 eV of the Fermi level it is lowest (0.19) at +1.35 eV."]}, "run_times": {"this_property": ["Our DFT code, r²SCAN single point with density of states, 2 runs (8 atoms, 10×10×10 k-mesh, 19×19×19 k-mesh for the density of states): 65 to 74 s each on 16 vCPUs (AMD EPYC).", "Of these, the runs added for the analysis of the shells (methods run: r²SCAN) used 17 vCPU-minutes.", "Of these, the runs added for the analysis of the Fermi level (methods run: r²SCAN) used 20 vCPU-minutes.", "A calculation may also rest on runs that weren't added for it."]}}